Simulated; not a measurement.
{"formula": "Rh2SnSb", "space_group": "Pmc2_1", "property": "orbital make-up of the electronic states", "method": {"name": "r²SCAN, with Löwdin's projections of the states", "program": "our DFT code", "known_error": "In our tests on 61 crystals, our DFT code and VASP agreed within 0.05 eV on a centre and 1 point on a share nine times in ten, but another choice of orbitals often changes a share by 10 to 60% of itself, and typically moves a centre by 0.1 eV, or by 0.3 for an early metal's d and 0.7 for a metal's p."}, "notes": ["Our DFT code projects the states on free atoms' orbitals, made orthogonal by Löwdin's method, and our own script averages over energy, so counts and shares are approximate.", "A shell's centre is the mean energy of the middle 80% of its filled states, over all its element's atoms, and its marks are the means around their 10% and 90% points. Its count includes its share of the bonds, so a formally empty shell has one too.", "Energies are from the Fermi level, and states are counted down to −12 eV, or −17 for Sn 5s, Sn 5p, Sb 5s and Sb 5p. A shell may have gaps between its marks, so its centre is a mean and needn't be a level. Weight in a distant band can pull a mark far out, and the centre too.", "Densities of states are of both spins, and are converged to about 5%, except beside narrow peaks and in dips. Those at the Fermi level are averaged over about 0.1 eV, so beside a steep edge they take in its tail.", "The rest of the states lies in shells that aren't named, such as most elements' outer s, or in no orbital, as between the atoms. Most metals' empty p shells aren't projected on, so their neighbours' counts and shares take in part of that weight.", "These states are calculated without spin–orbit coupling, which would split Sb 5p and Sn 5p."], "structure": {"cell": {"a": 3.878, "b": 6.554, "c": 5.837}, "sites": [["Rh", "2a", 0, 0.0453, 0], ["Rh", "2b", 0.5, 0.4545, 0.0117], ["Sn", "2a", 0, 0.3392, 0.3052], ["Sb", "2b", 0.5, 0.1669, 0.703]], "relaxed_in": "r²SCAN", "starting_structure": "a calculated one from the Open Quantum Materials Database"}, "values": {"filled_shells": {"Rh 4d": {"electrons_per_atom": 8.5, "centre_eV": -2.62, "lower_mark_eV": -4.7, "upper_mark_eV": -1.1}, "Sn 5s": {"electrons_per_atom": 1.4, "centre_eV": -7.74, "lower_mark_eV": -9.3, "upper_mark_eV": -3.2}, "Sn 5p": {"electrons_per_atom": 2.5, "centre_eV": -3.48, "lower_mark_eV": -7.0, "upper_mark_eV": -0.9}, "Sb 5s": {"electrons_per_atom": 1.6, "centre_eV": -10.07, "lower_mark_eV": -11.4, "upper_mark_eV": -5.3}, "Sb 5p": {"electrons_per_atom": 3.1, "centre_eV": -3.95, "lower_mark_eV": -6.4, "upper_mark_eV": -1.1}}, "states_at_the_fermi_level_per_eV_per_atom": 0.17, "mean_states_per_eV_per_atom_in_ranges_from_the_fermi_level": {"−1.5 to 0 eV": 0.71, "−0.3 to 0 eV": 0.24, "0 to 0.3 eV": 0.17, "0 to 1.5 eV": 0.35}, "shares_at_the_fermi_level_percent": {"Rh 4d": 52, "Sb 5p": 20, "Sn 5p": 16, "Sn 5s": 3, "Sb 5s": 3, "the rest": 5}, "states_at_the_fermi_level_per_eV_per_atom_of_its_element": {"Rh 4d": 0.18, "Sn 5s": 0.023, "Sn 5p": 0.11, "Sb 5s": 0.023, "Sb 5p": 0.14}}, "ground_state": {"method": "r²SCAN", "program": "our DFT code", "energy_above_hull_meV_per_atom": 0, "magnetic_order": "none"}, "notes_on_the_results": {"notes": ["Within 1.5 eV of the Fermi level the density of states, per eV and atom and averaged over about 0.1 eV, is highest (1.59) at the lower end of that range. Within 1.5 eV of the Fermi level it is lowest (0.17) at +0.15 eV."]}, "run_times": {"this_property": ["Our DFT code, r²SCAN single point with density of states (8 atoms, 324 k-points, 1,870-point k-mesh for the density of states): 48 s on 16 vCPUs (AMD EPYC)."]}}